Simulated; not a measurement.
{"formula": "Na2CaCeBr8", "space_group": "P2/m", "property": "effective masses", "method": {"name": "r²SCAN+rVV10 without spin–orbit coupling or phonons, as the bare bands' conductivity masses, averaged over each edge's carriers at 300 K", "program": "The DFT code and BoltzTraP2 26.3.1"}, "notes": ["A carrier's mass is the harmonic mean over directions.", "The distance to the next band is the least at one k-point, among the states within 0.1 eV of the edge.", "A density-of-states mass gives the effective density of states at 300 K, and can lie under the conductivity mass where a band isn't parabolic.", "Values are capped at 50 mₑ. A heavier mass is only rough, and the interpolation's noise can make it far too light.", "Coordinates of k are in the reciprocal axes of the conventional cell.", "The remaining notes are on the crystal's structure and ground state.", "r²SCAN leaves the 4f electron of trivalent Ce at the Fermi level, which can make an insulator a metal. A partly filled 4f shell has several states in r²SCAN, and a calculation can end in one that is up to 0.1 eV per atom above the lowest."], "caution": "Some of these results are doubtful; see the notes after them.", "values": {"electron_mass_mₑ": "over 50", "electron_masses_by_direction_mₑ": {"along a": "over 50", "along b": "over 50", "normal to the ab plane": "over 50"}, "electron_density_of_states_mass_mₑ": 33, "effective_density_of_conduction_states_at_300_K_per_cm3": 4.8e+21, "conduction_bottom_at": "zone-boundary point k = (0.5, 0, 0)", "distance_to_the_next_conduction_band_eV": 0.12, "hole_mass_mₑ": 14, "hole_masses_by_direction_mₑ": {"at 7° from the normal to the ab plane": 7.7, "at 7° from a": 13, "along b": "over 50"}, "hole_density_of_states_mass_mₑ": 10, "effective_density_of_valence_states_at_300_K_per_cm3": 8e+20, "valence_top_at": "zone-boundary point k = (0.5, 0, 0)", "distance_to_the_next_valence_band_eV": 0.28}, "structure": {"cell": {"a": 6.508, "b": 8.595, "c": 6.918, "beta": 92.42}, "sites": [["Na", "2i", 0, 0.2368, 0], ["Ca", "1g", 0.5, 0, 0.5], ["Ce", "1h", 0.5, 0.5, 0.5], ["Br", "2m", 0.2473, 0, 0.1668], ["Br", "2n", 0.2498, 0.5, 0.1661], ["Br", "4o", 0.2606, 0.2624, 0.6518]], "relaxed_in": "r²SCAN+rVV10", "starting_structure": "a calculated one from the Alexandria database"}, "ground_state": {"method": "r²SCAN+rVV10", "program": "dft", "energy_above_hull_meV_per_atom": 38, "magnetic_order": "none"}, "notes_on_the_results": {"notes": ["Electrons, whose edge lies at the zone-boundary point k = (0.5, 0, 0): 3300 mₑ along a, 12000 along b and 29000 normal to the ab plane, with a harmonic mean of 7100. Their density-of-states mass, with all bands and valleys, is 33.2 mₑ. At the edge's own wavevector, the next band lies 0.16 eV higher. Among the states within 0.1 eV of the edge, that vertical distance falls to about 0.12 eV.", "Holes, whose edge lies at the zone-boundary point k = (0.5, 0, 0): 7.68 mₑ at 7° from the normal to the ab plane, 13.1 at 7° from a and 120 along b, with a harmonic mean of 14.0. Their density-of-states mass, with all bands and valleys, is 10.0 mₑ. At the edge's own wavevector, the next band lies 0.38 eV lower. Among the states within 0.1 eV of the edge, that vertical distance falls to about 0.28 eV.", "The gap of these bands, 0.67 eV, is well under HSE06's with spin–orbit coupling, 1.67, so their edges may be other states than the real ones, or have other shapes.", "The conduction band may be cerium's 4f, which r²SCAN misplaces.", "The remaining notes are on the crystal's structure and ground state.", "At its size, the gap in r²SCAN+rVV10 is typically 20 to 40% too narrow, by our tests, and can be under half the real one.", "Its Ce comes out tetravalent, with no moment, which is doubtful in a compound without N, O, F or Cl: in our tests Ce was trivalent in all 30 such compounds that had a gap and a measured structure, though most of their formulas ask for that. So the real crystal, if it exists, may have moments on Ce, and then a narrower gap or none, whatever the method's usual error."], "on_the_method": {"known_error": "We have no test on bands as narrow as its electrons' and holes', whose masses depend strongly on the functional, and whose real carriers often hop as small polarons."}}, "run_times": {"this_property": ["r²SCAN+rVV10 single point with band energies, 4 runs (12 atoms, 60 k-points): from 17 s (bands at 48 k-points) to 28 s (bands at 320 k-points) on 16 vCPUs (Intel Xeon), summing to 90 s.", "BoltzTraP2, band interpolation and Boltzmann transport (12 atoms, 12 bands, 60 irreducible k-points): 3 s on 4 vCPUs (Intel Xeon).", "Together these used 24 vCPU-minutes."]}}